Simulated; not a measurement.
{"formula": "Sr3MgSi2O8", "space_group": "P-3m1", "property": "band gap", "method": {"name": "HSE06, without phonons or spin–orbit coupling, but for the values that name the coupling", "program": "dft"}, "notes": ["HSE06's band edges were sought on its k-mesh, at points where the ground state's bands lie at or near their edges, and where its own levels pointed to a narrower gap. So a place that symmetry doesn't fix is usually taken from those bands, and is only rough.", "Coordinates of k are in the reciprocal axes of the conventional cell."], "values": {"band_gap_eV": 6.58, "gap_type": "indirect", "valence_top_at": "near k = (0.31, 0, 0.11)", "conduction_bottom_at": "Γ", "least_direct_gap_eV": 6.7, "least_direct_gap_at": "Γ", "band_gap_with_spin_orbit_eV": 6.58}, "measured": ["Measured on Sr3MgSi2O8 (monoclinic P21/a, P21/c): band gap 5.96 eV (powder, diffuse reflectance spectroscopy)."], "structure": {"cell": {"a": 5.449, "c": 6.925}, "sites": [["Sr", "1a", 0, 0, 0], ["Sr", "2d", "1/3", "2/3", 0.3419], ["Mg", "1b", 0, 0, 0.5], ["Si", "2d", "1/3", "2/3", 0.7775], ["O", "2d", "1/3", "2/3", 0.0075], ["O", "6i", 0.1733, 0.8267, 0.6841]], "relaxed_in": "r²SCAN", "starting_structure": "a calculated one from the Alexandria database"}, "ground_state": {"method": "r²SCAN", "program": "dft", "energy_above_hull_meV_per_atom": 6, "band_gap_eV": 5.66, "magnetic_order": "none"}, "notes_on_the_results": {"notes": ["Spin–orbit coupling doesn't change the gap in r²SCAN on this structure, and so is taken not to change HSE06's.", "The remaining notes are on the crystal's structure and ground state.", "The crystal lies 6 meV per atom above another structure of this formula, one from the Materials Project in space group C2/c."], "on_the_method": {"known_error": "In our tests on 19 crystals other than halides to which it gave over 6 eV, HSE06 missed the measured gap, mostly an edge of absorption, by 0.65 eV on average, and was usually too narrow."}}, "run_times": {"this_property": ["HSE06 single point with band energies (14 atoms, 36 k-points, bands at 4 k-points): 13 s on 16 vCPUs (AMD EPYC).", "r²SCAN+SOC single point with band energies (14 atoms, 72 k-points, with a search for the band edges over many further k-points): 11 s on 16 vCPUs (AMD EPYC).", "Together these used 6.4 vCPU-minutes.", "Of these, the runs added for a study of the band edges with spin–orbit coupling (methods run: r²SCAN+SOC) used 2.9 vCPU-minutes.", "A calculation may also rest on runs that weren't added for it."]}}